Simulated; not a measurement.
{"material": "amorphous SiO₂/largely crystalline HfO₂ with an oxide layer of 50% P and 50% Y", "family": "dipole layers between amorphous silica and largely crystalline hafnia", "design": {"dopant": "P", "codopant": "Y", "share": 50}, "added_cations_1e14_per_cm2": {"P": 3.63, "Y": 3.63}, "method": "Learned potentials made this structure. NEP89 quenched the two films, and PET-MAD relaxed them, and then, with every mass set to 25 u, melted the middle of the stack at 5000 K, held it at 3200 K for 4.5 ps, cooled it to 1400 K in 9 ps and then to 100 K, and relaxed it. r²SCAN at 500 eV (PAW, Γ point, dipole correction) then relaxed it for up to 12 steps, towards 0.12 eV/Å. Atoms tagged 0 stayed where the potentials put them, and those tagged 2 moved as one body. A threshold shift is the vacuum step of a blank, which is the same stack with a layer of HfO₂, less this stack's. In trials with P alone, no chain of bonds joined the silica to the hafnia in 3 of 16 cells. The shift of such a cell is that of two separate faces with the oxide between them, and not of a bonded gate stack.", "check_against_measurements": "This method missed its check: for six elements, differences between mean shifts were 0.32 V off, where 0.25 was allowed and predicting no change gives 0.44. That supports a large change's direction, and not its size. The other quantities are unchecked. No measured shift was compared for P. Measured with Y alone, in other stacks: −0.14 V for 0.1 nm of its oxide, and −0.22 V for 0.7 nm (Zheng et al., IEEE Transactions on Electron Devices, 2022).", "limits": "There is no silicon channel, gate metal or fixed charge, and the layer was put at the interface by hand. The potentials have no explicit long-range electrostatics. PET-MAD's energies favour large dipoles more than r²SCAN's do, so it probably exaggerates differences between layers. The slab's free faces can set its gap.", "note": "This is one small glass. Its step scatters by about 0.8 V from glass to glass, so only the mean of many is a prediction. A state's shares are as the DFT code divides it among the atoms, and another division would give other shares.", "caution": "Some of these results are doubtful; see the notes after them.", "zero_of_the_shifts": "The blank only adds HfO₂ to HfO₂, which should shift nothing, yet its vacuum step lies 0.26 ± 0.05 V from that of the stack with no layer, for an unknown cause. So the zero of these shifts is unsure by about that much, and those from the blank were mostly more negative than the measured ones.", "threshold_shift_of_all_cells_V": {"mean": -0.352, "standard_error": 0.103, "cells": 126, "mean_from_the_stack_with_no_layer": -0.091}, "r2SCAN": {"vacuum_step_hafnia_less_silica_eV": -2.53, "slab_gap_eV": 1.41, "highest_filled_state_shares": {"Si": 0.07, "O": 0.93, "Hf": 0.0, "Y": 0.0, "P": 0.0}, "lowest_empty_state_shares": {"Si": 0.0, "O": 0.39, "Hf": 0.6, "Y": 0.0, "P": 0.0}, "threshold_shift_V": 1.263, "largest_force_left_eV_per_angstrom": 0.103, "dopants": {"P": {"effective_coordination_number": 3.95, "oxygen_bond_angstrom": 1.538, "share_of_its_oxygens_on_Si": 0.38, "share_of_its_oxygens_on_Hf": 0.38}, "Y": {"effective_coordination_number": 5.07, "oxygen_bond_angstrom": 2.239, "share_of_its_oxygens_on_Si": 0.28, "share_of_its_oxygens_on_Hf": 0.5}}, "Si_O_Si_bridges": 42, "oxygens_on_one_Si": 12, "O_O_bonds": 0}, "structure_from_the_learned_potentials": {"cell_angstrom": [10.5, 10.5, 30.0], "elements": "Si O Si O O O O O O Si O O Si O O O Si O O O Si O O O Si O O O O O Si O Si Si Si Si Si Si O O O O O Si Si O O O Si O O Si O Si Si O O Si O Si O O O O Si O O O O O Si O O O O Hf O O O O Hf O O Hf O Hf Hf O O O O O Hf O Hf O Hf O Hf Hf Hf O Hf O Hf O Hf O Hf O O Hf O O Hf O Hf O O O O O O Hf Hf Hf Hf O O O O Hf O O O O O O O O O Hf O O O O Y O P O P O O Y O O O Y O P O O O O P Y O O", "tags": "110101100111101110000000111110101111000111001001001010011001101110010001122221121222121211112112111212122211222112112211121112211222222211112212111111111111111111111111", "positions_angstrom": [[0.763, 3.886, 11.135], [0.601, 1.429, 13.248], [9.562, 9.841, 6.571], [1.566, 3.571, 12.573], [8.583, 8.67, 5.962], [1.816, 2.97, 14.976], [5.22, 3.206, 14.565], [3.155, 3.699, 8.126], [9.185, 4.072, 5.866], [2.306, 6.465, 10.704], [4.916, 8.432, 9.219], [3.97, 9.274, 13.246], [6.475, 8.198, 9.59], [2.905, 9.26, 7.858], [3.282, 9.682, 10.685], [5.441, 3.516, 9.702], [3.326, 8.781, 9.309], [1.441, 1.63, 7.561], [7.373, 2.01, 6.045], [2.531, 6.176, 7.576], [7.741, 3.559, 6.497], [5.068, 5.57, 7.855], [2.299, 7.861, 5.635], [6.284, 1.317, 8.317], [4.401, 0.145, 14.15], [1.343, 3.044, 9.898], [7.893, 4.841, 11.24], [7.121, 6.476, 13.114], [5.385, 1.03, 13.217], [8.574, 0.166, 7.587], [8.341, 9.001, 11.731], [7.752, 3.458, 8.152], [2.86, 8.955, 12.066], [6.654, 2.698, 9.156], [8.168, 3.273, 11.524], [6.326, 2.172, 13.916], [7.122, 0.737, 7.06], [2.515, 6.272, 5.958], [0.587, 4.054, 7.581], [5.139, 9.959, 15.415], [7.432, 2.873, 12.933], [3.438, 5.562, 10.005], [2.121, 0.061, 5.657], [1.067, 1.28, 5.992], [7.597, 6.35, 11.519], [4.037, 5.784, 5.481], [10.129, 0.573, 5.658], [1.452, 9.541, 12.531], [3.575, 5.255, 8.41], [0.416, 9.106, 7.082], [9.8, 3.312, 11.474], [7.108, 8.424, 6.661], [8.825, 7.456, 11.431], [5.492, 5.781, 6.295], [1.964, 9.177, 6.532], [7.23, 9.318, 10.587], [9.502, 10.113, 11.966], [1.657, 3.068, 8.298], [7.347, 8.009, 8.221], [5.474, 4.626, 15.331], [1.011, 5.502, 10.971], [6.373, 9.893, 6.502], [2.13, 7.708, 9.68], [2.807, 7.308, 12.049], [0.198, 10.368, 13.046], [0.985, 2.749, 5.283], [1.237, 5.369, 5.41], [7.66, 2.258, 10.41], [6.233, 7.219, 6.029], [6.572, 4.59, 5.969], [0.334, 4.105, 5.98], [6.456, 6.864, 10.519], [5.852, 1.259, 19.241], [2.379, 8.14, 22.896], [0.616, 3.207, 24.711], [4.128, 7.026, 23.183], [5.874, 5.62, 22.697], [2.687, 3.636, 20.18], [8.764, 10.14, 18.81], [7.632, 0.4, 24.648], [5.993, 5.558, 20.569], [4.124, 3.211, 24.71], [0.623, 0.398, 24.654], [4.122, 1.776, 23.185], [6.103, 9.284, 18.648], [0.628, 7.024, 23.19], [0.867, 2.757, 19.414], [7.62, 3.21, 24.707], [7.566, 6.926, 20.898], [7.361, 2.488, 17.57], [0.712, 6.769, 21.069], [9.961, 4.903, 16.674], [9.37, 4.359, 24.284], [0.708, 1.587, 21.096], [5.644, 10.301, 20.637], [2.366, 0.363, 22.7], [9.395, 0.377, 20.548], [10.068, 3.531, 14.181], [7.434, 2.741, 19.494], [2.37, 4.358, 24.285], [2.318, 5.584, 20.541], [5.872, 2.891, 22.89], [9.443, 5.921, 20.395], [4.121, 5.65, 24.651], [0.618, 1.773, 23.182], [4.134, 8.459, 24.711], [9.752, 6.911, 16.603], [3.023, 5.742, 18.504], [5.873, 4.36, 24.279], [7.628, 8.459, 24.709], [5.879, 8.143, 22.888], [7.781, 8.549, 19.252], [0.408, 4.702, 19.694], [9.371, 5.619, 22.704], [4.085, 2.36, 19.296], [1.109, 6.934, 16.345], [9.381, 9.612, 24.28], [9.382, 8.141, 22.896], [4.208, 1.655, 17.279], [4.136, 6.357, 21.012], [0.482, 9.584, 20.512], [0.633, 8.456, 24.717], [7.724, 8.851, 13.286], [2.241, 10.4, 20.683], [2.416, 1.428, 16.474], [7.623, 1.775, 23.178], [5.881, 9.608, 24.28], [7.56, 9.518, 20.958], [9.125, 6.987, 18.658], [5.876, 0.367, 22.697], [7.619, 5.652, 24.656], [7.628, 7.026, 23.184], [4.125, 0.4, 24.653], [2.369, 2.887, 22.899], [9.377, 0.366, 22.693], [2.364, 5.615, 22.701], [3.923, 9.324, 20.588], [1.607, 3.006, 17.525], [4.098, 1.389, 21.057], [6.781, 7.71, 15.288], [0.622, 5.648, 24.661], [2.38, 9.609, 24.285], [7.671, 1.587, 21.112], [9.37, 2.894, 22.891], [9.52, 9.039, 16.621], [4.141, 7.269, 16.924], [8.587, 3.203, 15.918], [7.934, 4.555, 20.207], [7.718, 7.512, 14.132], [3.062, 0.819, 14.67], [4.359, 6.042, 17.764], [5.511, 3.753, 19.839], [2.314, 1.128, 19.038], [6.257, 0.6, 17.063], [5.578, 6.236, 18.671], [9.084, 7.074, 14.613], [10.332, 9.825, 14.513], [4.632, 7.781, 14.931], [7.157, 1.543, 15.134], [10.291, 10.221, 16.056], [9.467, 2.168, 19.321], [1.256, 10.257, 16.575], [9.739, 1.118, 16.188], [4.644, 5.734, 14.532], [0.848, 2.879, 13.77], [1.621, 4.874, 16.422], [7.023, 4.736, 15.666], [4.546, 4.737, 16.862]]}, "structure_after_r2SCAN": {"cell_angstrom": [10.5, 10.5, 30.0], "elements": "Si O Si O O O O O O Si O O Si O O O Si O O O Si O O O Si O O O O O Si O Si Si Si Si Si Si O O O O O Si Si O O O Si O O Si O Si Si O O Si O Si O O O O Si O O O O O Si O O O O Hf O O O O Hf O O Hf O Hf Hf O O O O O Hf O Hf O Hf O Hf Hf Hf O Hf O Hf O Hf O Hf O O Hf O O Hf O Hf O O O O O O Hf Hf Hf Hf O O O O Hf O O O O O O O O O Hf O O O O Y O P O P O O Y O O O Y O P O O O O P Y O O", "tags": "110101100111101110000000111110101111000111001001001010011001101110010001122221121222121211112112111212122211222112112211121112211222222211112212111111111111111111111111", "positions_angstrom": [[0.764, 3.835, 11.136], [0.614, 1.306, 13.201], [9.562, 9.841, 6.571], [1.574, 3.478, 12.567], [8.583, 8.67, 5.962], [1.798, 2.811, 14.948], [5.139, 3.198, 14.382], [3.155, 3.699, 8.126], [9.185, 4.072, 5.866], [2.287, 6.426, 10.698], [4.882, 8.372, 9.212], [3.968, 9.203, 13.195], [6.44, 8.145, 9.566], [2.905, 9.26, 7.858], [3.263, 9.65, 10.674], [5.508, 3.501, 9.8], [3.302, 8.747, 9.3], [1.441, 1.63, 7.561], [7.373, 2.01, 6.045], [2.531, 6.176, 7.576], [7.741, 3.559, 6.497], [5.068, 5.57, 7.855], [2.299, 7.861, 5.635], [6.284, 1.317, 8.317], [4.426, 0.07, 14.061], [1.342, 3.012, 9.894], [7.967, 4.782, 11.132], [7.094, 6.363, 13.015], [5.361, 0.974, 13.108], [8.574, 0.166, 7.587], [8.308, 8.92, 11.691], [7.752, 3.458, 8.152], [2.843, 8.889, 12.032], [6.655, 2.689, 9.169], [8.18, 3.212, 11.446], [6.262, 2.16, 13.782], [7.122, 0.737, 7.06], [2.515, 6.272, 5.958], [0.587, 4.054, 7.581], [5.175, 9.884, 15.325], [7.42, 2.845, 12.861], [3.431, 5.551, 10.002], [2.121, 0.061, 5.657], [1.067, 1.28, 5.992], [7.593, 6.264, 11.42], [4.037, 5.784, 5.481], [10.129, 0.573, 5.658], [1.422, 9.427, 12.511], [3.575, 5.255, 8.41], [0.416, 9.106, 7.082], [9.817, 3.247, 11.497], [7.108, 8.424, 6.661], [8.806, 7.39, 11.361], [5.492, 5.781, 6.295], [1.964, 9.177, 6.532], [7.157, 9.251, 10.6], [9.469, 10.035, 11.906], [1.657, 3.068, 8.298], [7.347, 8.009, 8.221], [5.41, 4.566, 15.219], [1.006, 5.452, 10.994], [6.373, 9.893, 6.502], [2.096, 7.683, 9.687], [2.801, 7.248, 12.044], [0.161, 10.261, 12.985], [0.985, 2.749, 5.283], [1.237, 5.369, 5.41], [7.743, 2.163, 10.345], [6.233, 7.219, 6.029], [6.572, 4.59, 5.969], [0.334, 4.105, 5.98], [6.444, 6.778, 10.438], [5.915, 1.016, 19.144], [2.439, 7.785, 22.835], [0.676, 2.852, 24.65], [4.188, 6.672, 23.122], [5.934, 5.265, 22.636], [2.733, 3.36, 20.126], [8.874, 9.833, 18.767], [7.692, 0.045, 24.587], [6.047, 5.287, 20.501], [4.184, 2.856, 24.649], [0.683, 0.043, 24.593], [4.182, 1.421, 23.124], [6.183, 9.064, 18.573], [0.688, 6.669, 23.129], [0.917, 2.476, 19.354], [7.68, 2.855, 24.646], [7.626, 6.632, 20.836], [7.427, 2.341, 17.532], [0.756, 6.458, 21.016], [9.978, 4.733, 16.604], [9.43, 4.004, 24.223], [0.795, 1.28, 21.036], [5.734, 10.048, 20.541], [2.426, 0.008, 22.638], [9.476, 0.062, 20.489], [10.06, 3.374, 14.156], [7.503, 2.465, 19.46], [2.43, 4.004, 24.224], [2.364, 5.294, 20.484], [5.932, 2.536, 22.828], [9.494, 5.648, 20.3], [4.181, 5.296, 24.59], [0.678, 1.418, 23.121], [4.194, 8.104, 24.65], [9.774, 6.733, 16.504], [3.027, 5.552, 18.461], [5.933, 4.006, 24.218], [7.688, 8.104, 24.648], [5.939, 7.788, 22.827], [7.827, 8.274, 19.175], [0.443, 4.41, 19.628], [9.431, 5.264, 22.643], [4.153, 2.11, 19.239], [1.132, 6.758, 16.237], [9.441, 9.257, 24.219], [9.442, 7.786, 22.835], [4.259, 1.527, 17.209], [4.186, 6.06, 20.971], [0.58, 9.292, 20.445], [0.693, 8.101, 24.656], [7.728, 8.732, 13.256], [2.326, 10.127, 20.592], [2.451, 1.266, 16.424], [7.683, 1.42, 23.117], [5.941, 9.254, 24.219], [7.626, 9.203, 20.889], [9.176, 6.724, 18.573], [5.936, 0.012, 22.636], [7.679, 5.297, 24.596], [7.688, 6.672, 23.123], [4.185, 0.045, 24.592], [2.429, 2.532, 22.838], [9.437, 0.011, 22.632], [2.424, 5.26, 22.64], [4.015, 9.066, 20.49], [1.614, 2.81, 17.473], [4.164, 1.102, 20.988], [6.701, 7.58, 15.194], [0.682, 5.293, 24.6], [2.44, 9.254, 24.224], [7.688, 1.245, 21.05], [9.43, 2.539, 22.83], [9.493, 8.837, 16.532], [4.156, 7.156, 16.945], [8.523, 3.116, 15.821], [7.989, 4.275, 20.165], [7.666, 7.374, 14.061], [3.079, 0.701, 14.62], [4.355, 5.88, 17.713], [5.567, 3.491, 19.798], [2.382, 0.877, 18.943], [6.336, 0.47, 16.939], [5.589, 5.982, 18.615], [9.014, 6.896, 14.567], [10.242, 9.711, 14.436], [4.538, 7.72, 14.92], [7.029, 1.551, 15.056], [10.177, 10.08, 15.975], [9.52, 1.87, 19.31], [1.141, 10.209, 16.485], [9.483, 0.901, 16.139], [4.574, 5.707, 14.479], [0.844, 2.75, 13.727], [1.637, 4.696, 16.372], [6.951, 4.638, 15.6], [4.482, 4.616, 16.751]]}, "notes_on_the_results": {"known_limit": "The melt's height was fixed by an assumed volume for each oxide, mostly near its crystal's, so the added thickness largely repeats that input, and says little about which volumes suit a glass. Also, the blank's own HfO₂ opens about two Si–O–Si bridges a cell, and leaves about four more oxygens on one Si, so a gain in bridges against the blank needn't mean that a layer makes any. "}, "run_times": ["melt and quench of 2 cells with the learned potential PET-MAD, 64 runs (168 atoms): 2,067 to 4,628 s each on 4 vCPUs (AMD EPYC, Intel Xeon).", "r²SCAN relaxation, 128 runs (168 atoms): 126 to 1,154 s each on 16 vCPUs (AMD EPYC, Intel Xeon).", "HSE06 single point, 4 runs (168 atoms): 426 to 1,003 s each on 16 vCPUs (AMD EPYC, Intel Xeon)."]}